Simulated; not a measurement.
{"formula": "Ba2BeP2", "space_group": "Ibam", "property": "orbital make-up of the electronic states", "method": {"name": "r²SCAN+rVV10, with Löwdin's projections of the states", "program": "our DFT code", "known_error": "In our tests on 61 crystals, our DFT code and VASP agreed within 0.05 eV on a centre and 1 point on a share nine times in ten, but another choice of orbitals often changes a share by 10 to 60% of itself, and typically moves a centre by 0.1 eV, or by 0.3 for an early metal's d and 0.7 for a metal's p."}, "notes": ["Our DFT code projects the states on free atoms' orbitals, made orthogonal by Löwdin's method, and our own script averages over energy, so counts and shares are approximate.", "A shell's centre is the mean energy of the middle 80% of its filled states, over all its element's atoms, and its marks are the means around their 10% and 90% points. Its count includes its share of the bonds, so a formally empty shell has one too.", "Energies are from the valence-band top, and states are counted down to −17 eV. A shell may have gaps between its marks, so its centre is a mean and needn't be a level. Weight in a distant band can pull a mark far out, and the centre too.", "The shares of the highest filled and the lowest empty state are means over any states that are degenerate with them. Those within 0.3 eV can differ, since a flatter band nearby can outweigh that state.", "The rest of the states lies in shells that aren't named, such as most elements' outer s, or in no orbital, as between the atoms. Most metals' empty p shells aren't projected on, so their neighbours' counts and shares take in part of that weight.", "The empty d shell of Ba is projected on for the shares, and not for the counts.", "The d shell of Ba is wide enough to take in part of the neighbours' states, so its weight in the filled states can be too high.", "These states are calculated without spin–orbit coupling, which would split Ba 5p."], "caution": "The crystal's structure or ground state is in some doubt; see the notes after the results.", "structure": {"cell": {"a": 6.646, "b": 13.024, "c": 6.109}, "sites": [["Ba", "8j", 0.1952, 0.3609, 0], ["Be", "4a", 0, 0, 0.25], ["P", "8j", 0.1818, 0.0976, 0]], "relaxed_in": "r²SCAN+rVV10", "starting_structure": "a calculated one, made by putting other elements into a structure from the Materials Project or the Crystallography Open Database and relaxing it with the learned potential PET-OMat"}, "values": {"filled_shells": {"Ba 5p": {"electrons_per_atom": 5.9, "centre_eV": -13.31, "lower_mark_eV": -13.7, "upper_mark_eV": -12.3}, "P 3p": {"electrons_per_atom": 4.5, "centre_eV": -1.77, "lower_mark_eV": -3.7, "upper_mark_eV": -0.5}}, "shares_within_0.3_eV_of_the_valence_band_top_percent": {"P 3p": 85, "Ba 5d": 7, "the rest": 8}, "shares_within_0.3_eV_of_the_conduction_band_bottom_percent": {"Ba 5d": 90, "P 3p": 6, "the rest": 4}, "shares_of_the_highest_filled_state_percent": {"P 3p": 88, "Ba 5d": 1, "the rest": 11}, "shares_of_the_lowest_empty_state_percent": {"Ba 5d": 95, "P 3p": 2, "the rest": 3}}, "ground_state": {"method": "r²SCAN+rVV10", "program": "our DFT code", "energy_above_hull_meV_per_atom": 0, "magnetic_order": "none"}, "notes_on_the_results": {"notes": ["The highest energy at which Ba 5p holds most of the states is −12.97 eV, and the next band begins 2.70 eV above that.", "The remaining notes are on the crystal's structure and ground state.", "At its size, the gap in r²SCAN+rVV10 is typically 20 to 40% too narrow, by our tests, and can be under half the real one."]}, "run_times": {"this_property": ["Our DFT code, r²SCAN+rVV10 single point with density of states, 2 runs (10 atoms, 6×6×6 k-mesh, 10×10×10 k-mesh for the density of states): 15 to 20 s each on 16 vCPUs (AMD EPYC).", "Of these, the runs added for the analysis of the shells (methods run: r²SCAN+rVV10) used 5.3 vCPU-minutes.", "Of these, the runs added for the analysis of the band edges (methods run: r²SCAN+rVV10) used 4.0 vCPU-minutes.", "A calculation may also rest on runs that weren't added for it."]}}